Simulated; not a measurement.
{"formula": "MgGaAlTe2Se2", "space_group": "C2", "property": "infrared spectrum", "method": {"name": "r²SCAN+rVV10, from the harmonic vibrations at Γ and the Born charges, with the response to a field in r²SCAN", "program": "dft", "known_error": "In our tests of r²SCAN on 200 measured infrared and Raman lines of 41 crystals, half of the frequencies were within 1.6% and nine in ten within 7%, soft ones worst, but no intensity was compared with a measurement."}, "notes": ["By symmetry, the optical modes are 8A + 10B, seen in both Raman and infrared spectra.", "Only a few kinds of bond are examined in naming a mode's motion, so it may also stretch others.", "The lines are at their harmonic, transverse frequencies. Stability away from Γ wasn't calculated. Intensities are areas, averaged over directions and for a mole of the formula as it's written. A relative one has the largest as 100. Brackets give the direction of the field that is absorbed. Only the main shares of the kinetic energy are given.", "The values leave out spin–orbit coupling.", "The remaining notes are on the crystal's structure and ground state.", "The gap in r²SCAN+rVV10 is typically 20 to 30% too narrow, by our tests.", "With spin–orbit coupling a gap in r²SCAN+rVV10 is usually too narrow, so it needn't be nearer the real one than the gap without."], "values": {"infrared_active_lines": 18, "strongest_line_cm-1": 259, "its_intensity_km_per_mol": 366, "total_intensity_km_per_mol": 1903, "highest_polar_longitudinal_frequency_cm-1": 374, "lines": [{"frequency_cm-1": 61, "symmetry": "B (⊥ b)", "relative_intensity": 0, "raman_active": true, "kinetic_energy": "Te 62%, Se 20%"}, {"frequency_cm-1": 78, "symmetry": "B (⊥ b)", "relative_intensity": 3, "raman_active": true, "kinetic_energy": "Se 63%, Te 25%"}, {"frequency_cm-1": 87, "symmetry": "A (∥ b)", "relative_intensity": 0, "raman_active": true, "kinetic_energy": "Te 56%, Ga 21%"}, {"frequency_cm-1": 93, "symmetry": "B (⊥ b)", "relative_intensity": 3, "raman_active": true, "kinetic_energy": "Te 61%, Ga 18%"}, {"frequency_cm-1": 106, "symmetry": "B (⊥ b)", "relative_intensity": 1, "raman_active": true, "kinetic_energy": "Se 64%, Ga 19%"}, {"frequency_cm-1": 106, "symmetry": "A (∥ b)", "relative_intensity": 0, "raman_active": true, "kinetic_energy": "Te 85%"}, {"frequency_cm-1": 126, "symmetry": "A (∥ b)", "relative_intensity": 3, "raman_active": true, "kinetic_energy": "Se 83%"}, {"frequency_cm-1": 154, "symmetry": "A (∥ b)", "relative_intensity": 0, "raman_active": true, "kinetic_energy": "Se 57%, Te 34%"}, {"frequency_cm-1": 174, "symmetry": "A (∥ b)", "relative_intensity": 1, "raman_active": true, "kinetic_energy": "Se 48%, Te 46%"}, {"frequency_cm-1": 208, "symmetry": "B (⊥ b)", "relative_intensity": 37, "raman_active": true, "kinetic_energy": "Ga 66%, Te 30%"}, {"frequency_cm-1": 222, "symmetry": "B (⊥ b)", "relative_intensity": 22, "raman_active": true, "kinetic_energy": "Ga 51%, Se 40%", "motion": "stretches Ga–Se"}, {"frequency_cm-1": 230, "symmetry": "A (∥ b)", "relative_intensity": 35, "raman_active": true, "kinetic_energy": "Ga 50%, Se 41%", "motion": "stretches Ga–Se"}, {"frequency_cm-1": 235, "symmetry": "B (⊥ b)", "relative_intensity": 66, "raman_active": true, "kinetic_energy": "Mg 81%"}, {"frequency_cm-1": 259, "symmetry": "A (∥ b)", "relative_intensity": 100, "raman_active": true, "kinetic_energy": "Mg 68%, Se 18%"}, {"frequency_cm-1": 269, "symmetry": "B (⊥ b)", "relative_intensity": 66, "raman_active": true, "kinetic_energy": "Mg 83%"}, {"frequency_cm-1": 304, "symmetry": "A (∥ b)", "relative_intensity": 32, "raman_active": true, "kinetic_energy": "Al 78%"}, {"frequency_cm-1": 335, "symmetry": "B (⊥ b)", "relative_intensity": 76, "raman_active": true, "kinetic_energy": "Al 89%"}, {"frequency_cm-1": 357, "symmetry": "B (⊥ b)", "relative_intensity": 73, "raman_active": true, "kinetic_energy": "Al 82%, Se 16%", "motion": "stretches Al–Se"}]}, "structure": {"cell": {"a": 8.348, "b": 11.104, "c": 5.912, "beta": 133.16}, "sites": [["Mg", "2a", 0, 0, 0], ["Ga", "2a", 0, 0.4888, 0], ["Al", "2b", 0, 0.7265, 0.5], ["Te", "4c", 0.2255, 0.3485, 0.4847], ["Se", "4c", 0.2275, 0.6212, 0.9876]], "relaxed_in": "r²SCAN+rVV10", "starting_structure": "a calculated one from the Open Quantum Materials Database"}, "ground_state": {"method": "r²SCAN+rVV10", "program": "dft", "energy_above_hull_meV_per_atom": 45, "magnetic_order": "none"}, "notes_on_the_results": {"notes": ["The Born charges, as means over directions and each element's atoms, are 2.07 for Mg, 2.58 for Ga, 2.41 for Al, −1.54 for Te and −1.99 for Se. A line's dipole needn't follow from the mean Born charges, since their principal values run from −2.06 to −0.74 for Te and from −2.62 to −1.25 for Se."]}, "run_times": {"this_property": ["r²SCAN+rVV10 finite-difference Γ-point phonons with their ground state (7 atoms, 75 k-points): 87 s on 16 vCPUs (Intel Xeon).", "r²SCAN DFPT permittivity and Born charges with their ground state (7 atoms, 75 k-points, further k-points of its own for the field's response): 53 s on 16 vCPUs (Intel Xeon).", "Together these used 37 vCPU-minutes."]}}